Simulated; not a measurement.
{"property": "XPS core-level shifts at a defect", "host": "bixbyite In₂O₃", "formula": "In2O3", "space_group": "Ia-3", "defect": "Te on a site of O", "symbol": "Te_O(+2)", "charge": 2, "series": ["Core-level shifts of Te in bixbyite In₂O₃", "Core-level shifts of the host's atoms around a guest on a site of O in bixbyite In₂O₃"], "method": "Every value is calculated by DFT, and not measured, in the plane-wave PAW program VASP 6.6.1. The cell has 160 sites, on a lattice from r²SCAN in our DFT code, with one mean-value k-point, a cutoff of 410 eV and the PAW files In_d, O and Te_GW. The start is the lowest state of this charge in an earlier search of many sites, shapes and spins, in r²SCAN and HSE06. Its relaxation is in the meta-GGA r²SCAN, as a closed shell. That state's bonds, charges and core levels are used to choose at most three atoms, within 5.5 Å of the defect. On that structure, r²SCAN, the screened hybrid HSE06 and the GGA PBEsol give each one's binding energy as the difference of two total energies (ΔSCF), without and with a whole core hole. Its electron leaves the cell, the valence electrons relax, and the atoms and the other core electrons are held. The hole has no spin, and there is no spin–orbit coupling. Such an energy holds a constant of the PAW file, so only its shift is given, from a reference in the same supercell. Our own code aligns each cell with the perfect one by its far atoms' core levels, and takes out the potential of a charged defect's images, as Kumagai and Oba's point charges (Phys. Rev. B 89, 195205) in the crystal's calculated static permittivity. Bader charges are from critic2, with the smooth valence density summed in the whole density's basins, so they can differ from all-electron ones. The warm-ups start from neutral atoms' density, which in a charged cell draws a harmless warning from VASP's mixer (BRMIX).", "definitions": "A positive shift is to a higher binding energy. It's that between two peaks of one sample, with one Fermi level, in the limit of few defects. A defect that moves the Fermi level also moves all the peaks together, which isn't counted. A charged defect's own potential is counted, with no screening by free carriers or by a nearby defect of the other sign. The initial-state part is from the Kohn–Sham core level in the ground state, and the screening part is the rest, which is negative where the electrons screen the hole better than at the reference. The final state is the one that an SCF with a closed shell reached, and there are no satellites, widths or intensities. Few atoms lie beside a dilute defect, so a shift doesn't show that its peak could be seen. A small v is a vacancy.", "lab_check": "This method missed its lab check, whose mark was a mean miss of 25%. On 36 shifts of a host's atom with one or two known bonds changed, r²SCAN's mean miss was 0.63 eV, or 56% of the measured shifts' mean size (59% in HSE06 and 52% in PBEsol). Of the 34 that were measured at 0.3 eV or more, it gave 33 the right sign and 1 almost no shift, but it gave the smaller shift of Si–H in silicon the wrong sign. All are lines of O, C, Si, Ge or As, so no metal's line was checked, and none was measured at a lone defect in a bulk crystal. They are of the same bond at a surface, at an interface or in a film, where its strain, screening and charge differ. Our shift was too large in 13 of the 14 where our defect was charged (mostly O–H), and too small in 15 of the 22 where it was neutral. On 6 shifts between two forms of a guest, mostly in heavily doped or implanted samples, r²SCAN's mean miss was 2.55 eV (89%), with every sign right. Most of that miss is from two shifts in SiO₂ between forms of opposite charge, which it made about 2.5 times too large.", "known_error": "In our tests in r²SCAN, a cell about twice as large moved 35 shifts at 16 charged defects by a mean 0.02 eV (1.5% of their mean size) and at most 0.08, and 12 shifts at 6 neutral ones by a mean 0.04 eV (6%) and at most 0.15, at a deep defect in silicon. A cutoff of 600 eV with harder PAW files for the light elements moved 20 shifts by a mean 0.01 eV (0.7%). Like atoms' core levels in the perfect cells differ by up to 0.04 eV, and mostly by under 0.01, so a shift of under 0.1 eV means little. Searching 47 defects again, with three times the random moves, found a state that was over 0.1 eV lower at 5 of their 154 stable charges (3%), all in oxides.", "lines": [{"line": "Te 3d", "atom": "Te1", "which": "the defect's own Te", "neighbours_in_r²SCAN": "1 O at 1.97 Å and 5 In at 2.60 to 3.33 Å", "Bader_charge_in_r²SCAN_e": 0.19, "against": "the line of Te_O(0) in the same crystal", "shift_eV": {"r²SCAN": 2.35, "HSE06": 2.49, "PBEsol": 2.06}, "agreement_between_methods": "The three methods agree on the sign. They span 0.43 eV, or 19% of their mean size.", "parts_in_r²SCAN_eV": {"initial_state": 2.15, "screening": 0.2}, "alignment_and_images_included_in_r²SCAN_eV": 0.55, "reference_sites_in_r²SCAN": [{"neighbours": "4 In at 2.52 to 2.73 Å and 6 O at 2.68 to 3.24 Å", "Bader_charge_e": -0.46}]}, {"line": "In 3d", "atom": "In3", "which": "the In whose bonds the defect changes most, or one of several such, which is on or near a site of its own, 2.6 Å from the nearest part of the defect", "neighbours_in_r²SCAN": "4 O at 2.05 to 2.17 Å and 1 Te at 2.60 Å", "Bader_charge_in_r²SCAN_e": 1.69, "against": "the line of In on the same kind of site in the perfect crystal", "shift_eV": {"r²SCAN": 1.01, "HSE06": 1.04, "PBEsol": 0.96}, "shift_from_the_mean_line_of_all_its_sites_eV": {"r²SCAN": 1.02, "HSE06": 1.06, "PBEsol": 0.97}, "agreement_between_methods": "The three methods agree on the sign. They span 0.08 eV, or 8% of their mean size.", "parts_in_r²SCAN_eV": {"initial_state": 1.36, "screening": -0.35}, "alignment_and_images_included_in_r²SCAN_eV": 0.7, "reference_sites_in_r²SCAN": [{"share": 0.25, "neighbours": "6 O at 2.18 Å", "Bader_charge_e": 1.94, "shift_from_the_mean_eV": -0.04}, {"is_this_atom's": true, "share": 0.75, "neighbours": "6 O at 2.13 to 2.23 Å", "Bader_charge_e": 1.93, "shift_from_the_mean_eV": 0.01}]}, {"line": "O 1s", "atom": "O2", "which": "the O whose bonds the defect changes most, or one of several such, which is on or near a site of its own, 2.0 Å from the nearest part of the defect", "neighbours_in_r²SCAN": "1 Te at 1.97 Å and 3 In at 2.24 to 2.40 Å", "Bader_charge_in_r²SCAN_e": -1.19, "against": "the line of O in the perfect crystal", "shift_eV": {"r²SCAN": 1.82, "HSE06": 1.89, "PBEsol": 1.68}, "agreement_between_methods": "The three methods agree on the sign. They span 0.21 eV, or 12% of their mean size.", "parts_in_r²SCAN_eV": {"initial_state": 2.01, "screening": -0.19}, "alignment_and_images_included_in_r²SCAN_eV": 0.71, "reference_sites_in_r²SCAN": [{"neighbours": "4 In at 2.13 to 2.23 Å", "Bader_charge_e": -1.29}]}], "structure_in_r²SCAN": {"shape": "One Te lies 0.96 Å from a 4-fold site of O, with 1 O at 1.97 Å and 5 In at 2.60 to 3.33 Å. Of the host's other atoms, these have drawn apart: O–In from 2.14 to 3.08 Å.", "largest_force_eV_per_Å": 0.02, "triplet_above_the_closed_shell_at_this_structure_and_k_point_eV": 1.72, "nearest_and_most_shifted_atoms": {"columns": "atom, x, y and z (Å from the defect's middle), Bader charge (e), and initial-state shift (eV; In 3d, O 1s and Te 3d) from its own site in the perfect crystal, or for one of the defect's own atoms from its reference", "rows": ["Te1 0.000 0.000 0.000 +0.19 +2.15", "O2 1.399 -1.378 -0.182 -1.19 +2.01", "In3 0.448 -0.287 2.542 +1.69 +1.36", "In4 -2.288 -0.123 -1.570 +1.82 +0.94", "In5 0.498 2.334 -1.465 +1.81 +1.00", "O6 -0.987 -1.577 -2.428 -1.28 +0.61", "O7 -0.922 1.238 -2.758 -1.28 +0.72", "O8 1.905 0.899 -2.400 -1.28 +0.59", "In9 -1.836 2.344 1.319 +1.85 +1.16", "O10 -1.124 1.030 2.949 -1.26 +1.08", "O11 -0.934 -1.958 2.515 -1.27 +0.67", "O12 -3.103 1.207 0.070 -1.26 +1.02", "In13 0.470 -2.956 -1.470 +1.93 +0.79", "O14 1.841 1.368 2.519 -1.27 +0.68", "In15 3.074 -0.611 -1.452 +1.93 +0.69", "O16 -0.966 3.457 -0.324 -1.27 +0.96", "O17 1.994 -1.582 2.891 -1.25 +1.12"]}, "references": {"Te_O(0)": "One Te lies 0.48 Å from a 4-fold site of O, with 4 In at 2.52 to 2.73 Å and 6 O at 2.68 to 3.24 Å."}, "primitive_cell_Å": ["5.0785 5.0785 5.0785", "5.0785 -5.0785 -5.0785", "-5.0785 5.0785 -5.0785"], "supercell_matrix": [[-1, 1, 0], [-1, -1, -2], [-1, -2, -1]], "nearest_image_Å": 14.4}, "run_times": ["r²SCAN relaxation in VASP, with core levels and a triplet's single point, 2 runs (160 atoms): 1,514 to 2,932 s each on 16 vCPUs (AMD EPYC).", "r²SCAN relaxation of the perfect cell in VASP, with core levels and Bader charges (160 atoms): 545 s on 16 vCPUs (AMD EPYC).", "r²SCAN single point in VASP, and its Bader charges in critic2, 3 runs (160 atoms): 579 to 965 s each on 16 vCPUs (AMD EPYC).", "r²SCAN single points without a core hole and with each, in VASP, from a semilocal warm-up, 4 runs (160 atoms): 911 to 2,519 s each on 16 vCPUs (AMD EPYC).", "HSE06 single point without a core hole, in VASP, from a semilocal warm-up, 3 runs (160 atoms): 1,614 to 2,678 s each on 16 vCPUs (AMD EPYC, Intel Xeon).", "HSE06 single point with a core hole, in VASP, from a semilocal warm-up, 7 runs (160 atoms): 1,408 to 2,805 s each on 16 vCPUs (AMD EPYC, Intel Xeon).", "PBEsol single points without a core hole and with each, in VASP, from a semilocal warm-up, 4 runs (160 atoms): 434 to 1,126 s each on 16 vCPUs (AMD EPYC, Intel Xeon).", "PBEsol single point without a core hole, in VASP, from a semilocal warm-up (160 atoms): 215 s on 16 vCPUs (AMD EPYC)."]}